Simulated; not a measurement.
{"material": "amorphous SiO₂/largely crystalline HfO₂ with an oxide layer of 75% Zr and 25% Pr", "family": "dipole layers between amorphous silica and largely crystalline hafnia", "design": {"dopant": "Pr", "codopant": "Zr", "share": 75}, "added_cations_1e14_per_cm2": {"Pr": 1.81, "Zr": 5.44}, "method": "Learned potentials made this structure. NEP89 quenched the two films, and PET-MAD relaxed them, and then, with every mass set to 25 u, melted the middle of the stack at 5000 K, held it at 3200 K for 4.5 ps, cooled it to 1400 K in 9 ps and then to 100 K, and relaxed it. r²SCAN in our DFT code at 500 eV (PAW, Γ point, dipole correction) then relaxed it for up to 12 steps, towards 0.12 eV/Å. Atoms tagged 0 stayed where the potentials put them, and those tagged 2 moved as one body. The undoped stacks' and crystalline oxides' values were calculated beforehand in our DFT code, with the same PAW files. A threshold shift is the vacuum step of a blank, which is the same stack with a layer of HfO₂, less this stack's. The learned potential is poor for open 4f shells, so it melted La in place of Pr, and only the DFT relaxation tells the two apart. There Pr is trivalent, with its 4f electrons held in the core, so their levels are left out of the gap.", "check_against_measurements": "This method missed its check: for six elements, differences between mean shifts were 0.32 V off, where 0.25 was allowed and predicting no change gives 0.44. That supports a large change's direction, and not its size. The other quantities are unchecked. No measured shift was compared for Pr. No measured shift was compared for Zr.", "limits": "There is no silicon channel, gate metal or fixed charge, and the layer was put at the interface by hand. The potentials have no explicit long-range electrostatics. PET-MAD's energies favour large dipoles more than r²SCAN's do, so it probably exaggerates differences between layers. The slab's free faces can set its gap. The melt's height is fixed by an assumed volume for each oxide, which the added thickness mostly repeats.", "note": "This is one small glass. Its step scatters from glass to glass by 0.6 to 1.2 V, depending on the layer, so only the mean of many is a prediction. A state's shares are as our DFT code divides it among the atoms, and another division would give other shares.", "caution": "Some of these results are doubtful; see the notes after them.", "zero_of_the_shifts": "The blank only adds HfO₂ to HfO₂, which should shift nothing, yet its vacuum step lies 0.26 ± 0.05 V from that of the stack with no layer, for an unknown cause. So the zero of these shifts is unsure by about that much, and those from the blank were mostly more negative than the measured ones.", "threshold_shift_of_all_cells_V": {"mean": -0.261, "standard_error": 0.068, "cells": 128, "mean_from_the_stack_with_no_layer": 0.004}, "r2SCAN": {"vacuum_step_hafnia_less_silica_eV": -1.26, "slab_gap_eV": 4.27, "highest_filled_state_shares": {"Si": 0.0, "O": 0.96, "Hf": 0.04, "Zr": 0.0, "Pr": 0.0}, "lowest_empty_state_shares": {"Si": 0.0, "O": 0.42, "Hf": 0.41, "Zr": 0.05, "Pr": 0.12}, "threshold_shift_V": -0.132, "largest_force_left_eV_per_angstrom": 0.235, "dopants": {"Pr": {"effective_coordination_number": 5.94, "oxygen_bond_angstrom": 2.438, "share_of_its_oxygens_on_Si": 0.21, "share_of_its_oxygens_on_Hf": 0.86}, "Zr": {"effective_coordination_number": 4.74, "oxygen_bond_angstrom": 2.05, "share_of_its_oxygens_on_Si": 0.28, "share_of_its_oxygens_on_Hf": 0.68}}, "Si_O_Si_bridges": 42, "oxygens_on_one_Si": 12, "O_O_bonds": 0}, "structure_from_the_learned_potentials": {"cell_angstrom": [10.5, 10.5, 29.0], "elements": "Si O O O O O O O O O Si Si O Si O O O O O Si O O Si Si Si O O Si O O O O O Si Si Si Si O O O Si O Si O O Si O Si O O O O O O O Si Si O O Si O Si Si O O Si O O O O O Si Hf Hf O Hf Hf O O O Hf O Hf O O O O O O O O O O O Hf Hf O O O O O O O O O O O Hf O O O Hf O Hf Hf O Hf O O Hf O Hf Hf O O Hf O O Hf O O Hf Hf O Hf O O O Hf O Hf O O Hf Zr O O Zr O Pr O Zr Zr O Zr O O O Pr O O O O O O O Zr", "tags": "01001000000011111010000110011010001111010101011010101011001001100001111011121212221222222221112211222112122112121211121212221112211121211112122111111111111111111111111", "positions_angstrom": [[1.001, 0.464, 6.121], [0.776, 8.997, 9.759], [0.733, 9.462, 5.495], [10.414, 1.648, 5.78], [3.581, 0.577, 12.408], [9.079, 9.995, 8.459], [3.467, 5.588, 7.334], [7.79, 6.24, 5.133], [2.524, 7.428, 5.508], [0.857, 7.606, 7.446], [3.625, 1.691, 6.585], [9.263, 5.832, 5.716], [7.884, 0.629, 11.94], [4.224, 9.756, 11.74], [7.092, 3.066, 12.461], [8.803, 9.417, 17.908], [5.367, 4.576, 10.401], [1.061, 4.887, 7.683], [0.134, 0.303, 12.726], [0.24, 6.236, 8.076], [2.949, 3.075, 7.072], [9.174, 3.035, 7.813], [0.988, 7.881, 5.844], [6.591, 5.617, 10.345], [2.898, 2.024, 12.491], [4.939, 6.402, 5.185], [7.831, 2.153, 5.755], [0.188, 1.426, 11.583], [10.411, 6.501, 9.617], [4.55, 7.909, 7.265], [4.827, 2.035, 9.874], [6.599, 3.22, 7.813], [0.977, 0.293, 7.727], [2.572, 4.368, 7.946], [8.038, 2.171, 11.549], [0.097, 10.254, 8.985], [8.535, 2.114, 16.259], [7.526, 9.098, 10.348], [10.41, 6.859, 5.124], [3.618, 8.447, 12.464], [3.802, 6.824, 6.3], [7.813, 2.294, 9.966], [9.294, 2.764, 6.189], [7.803, 4.839, 9.544], [5.089, 1.95, 5.917], [7.33, 9.641, 11.851], [2.99, 4.002, 9.477], [7.906, 3.385, 8.79], [1.627, 2.127, 11.534], [3.947, 0.714, 7.818], [5.762, 9.637, 12.287], [9.305, 6.053, 7.34], [10.432, 0.916, 10.085], [6.349, 5.993, 7.295], [8.561, 2.044, 17.898], [4.242, 3.465, 10.385], [7.565, 9.588, 8.789], [6.233, 4.165, 5.358], [1.9, 6.85, 11.117], [6.339, 5.727, 5.688], [6.504, 0.295, 8.563], [4.949, 0.621, 9.079], [0.563, 7.613, 10.608], [2.498, 0.951, 5.673], [7.126, 8.416, 7.77], [6.422, 2.822, 6.226], [9.533, 4.225, 5.464], [7.052, 5.958, 11.89], [5.957, 6.936, 9.588], [3.834, 3.237, 11.965], [4.388, 9.968, 10.124], [5.906, 7.376, 8.0], [2.19, 0.613, 19.076], [8.894, 8.844, 19.762], [7.555, 4.397, 20.051], [8.919, 7.142, 23.448], [5.526, 4.313, 19.634], [1.915, 8.396, 21.863], [4.345, 5.52, 16.237], [1.918, 0.421, 22.058], [3.668, 9.808, 22.347], [5.418, 8.396, 21.865], [4.717, 1.744, 17.169], [0.171, 5.992, 23.871], [3.668, 3.185, 23.818], [8.918, 5.669, 22.062], [0.168, 8.432, 23.82], [5.416, 3.145, 21.862], [7.164, 3.184, 23.818], [7.167, 8.434, 23.823], [3.669, 0.745, 23.872], [10.451, 7.184, 19.432], [7.78, 7.267, 19.61], [7.615, 3.326, 15.673], [3.668, 4.557, 22.347], [0.168, 9.806, 22.35], [0.8, 10.324, 15.414], [5.203, 8.456, 18.708], [0.169, 3.183, 23.816], [7.167, 0.744, 23.876], [1.918, 3.146, 21.862], [1.607, 5.27, 14.229], [10.415, 4.558, 20.236], [3.669, 5.994, 23.874], [10.067, 4.214, 17.924], [8.917, 8.396, 21.865], [5.42, 0.42, 22.058], [4.442, 7.309, 17.346], [2.813, 6.907, 18.706], [5.417, 5.671, 22.059], [3.338, 9.714, 20.181], [7.168, 9.807, 22.352], [3.978, 5.904, 13.505], [1.92, 7.141, 23.445], [6.38, 4.738, 16.577], [9.252, 8.531, 15.389], [8.852, 5.778, 19.062], [8.917, 0.42, 22.063], [3.116, 8.114, 16.073], [5.419, 1.892, 23.446], [4.112, 1.37, 19.139], [8.918, 1.892, 23.447], [5.417, 7.142, 23.448], [7.166, 5.995, 23.872], [3.654, 4.436, 20.184], [2.282, 6.85, 13.029], [7.995, 5.633, 17.264], [0.169, 0.744, 23.872], [1.919, 1.893, 23.445], [10.07, 2.518, 15.711], [0.284, 9.735, 20.248], [1.685, 8.17, 19.772], [7.166, 4.557, 22.347], [2.675, 1.215, 17.096], [0.169, 4.557, 22.346], [5.798, 3.208, 18.016], [7.241, 10.011, 20.235], [5.909, 0.229, 17.518], [9.548, 2.861, 19.435], [1.921, 5.671, 22.055], [1.385, 1.663, 15.601], [3.664, 8.435, 23.817], [8.917, 3.146, 21.863], [5.389, 10.148, 19.476], [7.731, 4.676, 13.422], [2.475, 2.35, 14.032], [9.443, 5.105, 14.176], [0.102, 4.85, 15.767], [1.896, 3.772, 16.311], [1.81, 4.76, 18.769], [0.633, 6.496, 16.698], [1.19, 8.419, 16.247], [7.707, 9.368, 16.354], [6.492, 5.505, 14.67], [10.001, 9.093, 13.577], [0.808, 2.021, 19.278], [8.055, 0.703, 15.623], [7.94, 8.785, 13.066], [5.67, 7.517, 13.775], [9.578, 2.584, 11.9], [10.206, 7.938, 11.926], [1.624, 9.406, 18.11], [5.547, 5.753, 18.363], [1.168, 8.051, 14.166], [4.71, 2.95, 15.572], [6.044, 8.101, 16.02], [3.4, 4.407, 14.879]]}, "structure_after_r2SCAN": {"cell_angstrom": [10.5, 10.5, 29.0], "elements": "Si O O O O O O O O O Si Si O Si O O O O O Si O O Si Si Si O O Si O O O O O Si Si Si Si O O O Si O Si O O Si O Si O O O O O O O Si Si O O Si O Si Si O O Si O O O O O Si Hf Hf O Hf Hf O O O Hf O Hf O O O O O O O O O O O Hf Hf O O O O O O O O O O O Hf O O O Hf O Hf Hf O Hf O O Hf O Hf Hf O O Hf O O Hf O O Hf Hf O Hf O O O Hf O Hf O O Hf Zr O O Zr O Pr O Zr Zr O Zr O O O Pr O O O O O O O Zr", "tags": "01001000000011111010000110011010001111010101011010101011001001100001111011121212221222222221112211222112122112121211121212221112211121211112122111111111111111111111111", "positions_angstrom": [[1.001, 0.464, 6.121], [0.737, 9.015, 9.787], [0.733, 9.462, 5.495], [10.414, 1.648, 5.78], [3.902, 0.88, 12.569], [9.079, 9.995, 8.459], [3.467, 5.588, 7.334], [7.79, 6.24, 5.133], [2.524, 7.428, 5.508], [0.857, 7.606, 7.446], [3.625, 1.691, 6.585], [9.263, 5.832, 5.716], [7.849, 0.768, 12.013], [4.331, 10.007, 11.825], [7.386, 3.341, 12.573], [9.617, 10.308, 17.757], [5.494, 4.636, 10.349], [1.061, 4.887, 7.683], [0.142, 0.194, 12.598], [0.24, 6.236, 8.076], [2.949, 3.075, 7.072], [9.174, 3.035, 7.813], [0.988, 7.881, 5.844], [6.708, 5.684, 10.258], [3.057, 2.253, 12.56], [4.939, 6.402, 5.185], [7.831, 2.153, 5.755], [0.303, 1.413, 11.562], [10.53, 6.476, 9.642], [4.55, 7.909, 7.265], [4.876, 2.149, 9.796], [6.599, 3.22, 7.813], [0.977, 0.293, 7.727], [2.572, 4.368, 7.946], [8.148, 2.305, 11.637], [0.094, 10.271, 8.982], [8.965, 2.704, 16.299], [7.558, 9.185, 10.361], [10.41, 6.859, 5.124], [3.59, 8.778, 12.522], [3.802, 6.824, 6.3], [7.848, 2.391, 10.049], [9.294, 2.764, 6.189], [7.872, 4.893, 9.413], [5.089, 1.95, 5.917], [7.415, 9.74, 11.859], [3.025, 4.069, 9.466], [7.906, 3.385, 8.79], [1.77, 2.043, 11.633], [3.947, 0.714, 7.818], [5.86, 9.698, 12.353], [9.305, 6.053, 7.34], [10.53, 0.978, 10.04], [6.349, 5.993, 7.295], [9.034, 2.727, 17.947], [4.321, 3.58, 10.326], [7.565, 9.588, 8.789], [6.233, 4.165, 5.358], [2.288, 6.979, 10.874], [6.339, 5.727, 5.688], [6.504, 0.295, 8.563], [4.973, 0.702, 9.072], [0.834, 7.57, 10.533], [2.498, 0.951, 5.673], [7.126, 8.416, 7.77], [6.422, 2.822, 6.226], [9.533, 4.225, 5.464], [7.341, 6.103, 11.685], [5.977, 6.989, 9.574], [3.899, 3.446, 11.889], [4.43, 10.143, 10.209], [5.906, 7.376, 8.0], [2.765, 1.281, 19.094], [9.65, 9.624, 19.565], [8.324, 5.173, 19.837], [9.675, 7.991, 23.281], [6.265, 4.916, 19.493], [2.671, 9.246, 21.697], [4.867, 6.072, 16.178], [2.674, 1.271, 21.892], [4.424, 10.658, 22.18], [6.173, 9.246, 21.699], [5.248, 2.354, 17.097], [0.927, 6.842, 23.705], [4.423, 4.035, 23.652], [9.674, 6.519, 21.895], [0.924, 9.281, 23.654], [6.172, 3.995, 21.695], [7.92, 4.034, 23.651], [7.923, 9.284, 23.656], [4.425, 1.595, 23.705], [11.121, 8.02, 19.403], [8.529, 8.088, 19.142], [8.017, 3.884, 15.674], [4.424, 5.406, 22.18], [0.924, 10.656, 22.183], [1.442, 10.875, 15.567], [5.774, 9.077, 18.724], [0.924, 4.033, 23.65], [7.923, 1.594, 23.71], [2.674, 3.996, 21.696], [1.846, 5.662, 14.26], [11.137, 5.383, 20.077], [4.424, 6.844, 23.708], [10.617, 4.824, 17.862], [9.673, 9.246, 21.699], [6.176, 1.27, 21.891], [5.06, 7.861, 17.4], [3.394, 7.428, 18.605], [6.173, 6.52, 21.892], [4.05, 10.435, 20.1], [7.923, 10.657, 22.185], [4.149, 6.279, 13.439], [2.675, 7.991, 23.279], [7.045, 5.49, 16.452], [9.485, 9.042, 15.333], [9.686, 6.576, 18.788], [9.673, 1.27, 21.896], [3.825, 8.584, 15.841], [6.174, 2.742, 23.279], [4.759, 2.086, 19.109], [9.674, 2.742, 23.28], [6.173, 7.992, 23.281], [7.922, 6.845, 23.705], [4.434, 5.221, 20.039], [2.379, 7.131, 12.887], [8.814, 6.264, 16.936], [0.924, 1.594, 23.706], [2.675, 2.743, 23.279], [10.478, 3.108, 15.74], [1.092, 10.563, 20.074], [2.436, 8.813, 19.661], [7.922, 5.407, 22.18], [3.204, 1.902, 17.172], [0.925, 5.407, 22.18], [6.307, 3.914, 17.804], [7.952, 10.748, 20.076], [6.44, 0.805, 17.439], [10.105, 3.627, 19.402], [2.676, 6.521, 21.889], [1.801, 2.249, 15.744], [4.42, 9.285, 23.651], [9.673, 3.996, 21.697], [6.038, 10.806, 19.404], [8.052, 5.102, 13.287], [2.667, 2.773, 14.043], [9.69, 5.696, 14.16], [0.374, 5.507, 15.781], [2.324, 4.37, 16.394], [2.492, 5.186, 18.679], [1.039, 7.157, 16.752], [1.902, 8.974, 16.156], [8.188, 9.987, 16.469], [6.865, 6.039, 14.519], [10.128, 9.021, 13.493], [1.404, 2.772, 19.238], [8.466, 1.304, 15.667], [8.116, 8.8, 12.944], [5.594, 7.98, 14.099], [9.736, 2.587, 11.902], [10.738, 7.66, 12.043], [2.461, 9.988, 18.03], [6.328, 6.421, 18.24], [1.464, 8.403, 14.21], [4.944, 3.353, 15.422], [6.598, 8.563, 16.136], [3.747, 4.907, 14.929]]}, "notes_on_the_results": {"known_limit": "Where our DFT code holds a lanthanide's 4f shell in the core, it uses pslibrary's PAW files with an added f projector. That projector was set by agreement with VASP, so a repeat in VASP isn't wholly independent. "}, "run_times": ["melt and quench of 2 cells with the learned potential PET-MAD, 64 runs (167 atoms): 2,138 to 7,939 s each on 4 vCPUs (AMD EPYC, Intel Xeon).", "r²SCAN relaxation in our DFT code, 128 runs (167 atoms): 136 to 1,283 s each on 16 vCPUs (AMD EPYC, Intel Xeon).", "HSE06 single point in our DFT code, 4 runs (167 atoms): 531 to 1,352 s each on 16 vCPUs (AMD EPYC, Intel Xeon)."]}